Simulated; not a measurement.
{"formula": "Mn7SbO8(AsO4)", "space_group": "Imma", "property": "a calculation that gave no result", "of": {"calculation": "magnetocrystalline anisotropy", "settings": {"functional": "r2SCAN", "self-consistent": false}}, "method": {"name": "magnetocrystalline anisotropy, for the crystal as relaxed in r²SCAN+U (U = 1.7 eV on Mn)", "program": "dft"}, "notes": ["The remaining notes are on the crystal's structure and ground state.", "A non-collinear magnetic order, of which none was calculated, may be lower.", "In our tests on oxides of divalent Mn or Ni, the gap in r²SCAN with a U was mostly too narrow, by up to 1.8 eV.", "r²SCAN+U can choose the wrong magnetic order, or give one to a crystal that really has none."], "caution": "The crystal's structure or ground state is in some doubt; see the notes after the results.", "structure": {"cell": {"a": 6.143, "b": 18.97, "c": 8.797}, "sites": [["Mn", "4c", 0.25, 0.25, 0.25], ["Mn", "8g", 0.25, 0.0935, 0.25], ["Mn", "8h", 0, 0.0736, 0.631], ["Mn", "8h", 0, 0.1664, 0.9749], ["Sb", "4a", 0, 0, 0], ["As", "4e", 0, 0.25, 0.6206], ["O", "8h", 0, 0.0103, 0.225], ["O", "8h", 0, 0.1715, 0.2163], ["O", "8h", 0, 0.1763, 0.7302], ["O", "8i", 0.23, 0.25, 0.5118], ["O", "16j", 0.2223, 0.077, 0.9949]], "relaxed_in": "r²SCAN+U (U = 1.7 eV on Mn)", "starting_structure": "a measured one from the Crystallography Open Database"}, "ground_state": {"method": "r²SCAN+U", "program": "dft", "energy_above_hull_meV_per_atom": 0, "magnetic_order": "ferrimagnetic", "kind_of_order_is_decided_in_this_method": false}, "notes_on_the_results": {"notes": ["The anisotropy is not settled, since the spins' response to spin–orbit coupling comes out unstable. An unstable response may be the method's fault, or the calculated collinear order may be no minimum.", "The remaining notes are on the crystal's structure and ground state.", "The magnetic order is undecided, since the lowest states are too close to rank with confidence.", "The gap depends on the order: in r²SCAN+U and on the same k-points, another state, with opposed spins and no net moment, has a gap that is 0.51 eV narrower.", "In its magnetic order, a distortion shifts atoms by up to 0.01 Å, which is averaged out in the structure that is given."]}, "run_times": {"this_calculation": ["r²SCAN single point with force-theorem magnetic anisotropy, stopped by an error, 3 runs (42 atoms, 32 k-points, spin-polarised): 3.9 to 7.7 min each on 16 vCPUs (AMD EPYC), summing to 16 min."]}}